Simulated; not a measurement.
{"formula": "RbGeIO6", "space_group": "P312", "property": "spin–orbit splittings at the band edges", "method": {"name": "r²SCAN with spin–orbit coupling", "program": "dft", "known_error": "In our tests on 11 semiconductors with no atom heavier than tellurium, r²SCAN's split-off energies were typically 5% under the measured ones (in Carrier and Wei, arXiv:cond-mat/0403409), while its gaps are usually too narrow, and its spin splittings have had only one test against measurement (Sakano et al., arXiv:1205.3005)."}, "notes": ["The bands, and so the gap, were made self-consistent with spin–orbit coupling, with no atom moved.", "Coordinates of k are in the reciprocal axes of the conventional cell.", "The remaining notes are on the crystal's structure and ground state.", "The gap in r²SCAN is typically 20 to 30% too narrow, by our tests."], "values": {"r²SCAN_gap_without_the_coupling_eV": 3.45, "r²SCAN_gap_with_the_coupling_eV": 3.45, "valence_top_at": "near k = (0.48, −0.24, 0.42)", "conduction_bottom_at": "Γ", "valence_spin_splitting_meV": 9, "conduction_spin_splitting_meV": 0, "conduction_spin_splitting_coefficient_α_eV_Å": "under 0.05"}, "structure": {"cell": {"a": 5.035, "c": 6.434}, "sites": [["Rb", "1a", 0, 0, 0], ["Ge", "1d", "1/3", "2/3", 0.5], ["I", "1f", "2/3", "1/3", 0.5], ["O", "6l", 0.3835, 0.002, 0.6663]], "relaxed_in": "r²SCAN", "starting_structure": "a calculated one from the Materials Project"}, "ground_state": {"method": "r²SCAN", "program": "dft", "energy_above_hull_meV_per_atom": 19, "magnetic_order": "none"}, "notes_on_the_results": {"notes": ["Without the coupling, neither edge is a threefold level that lies clear of the other bands, so no split-off energy is given.", "Spins at the valence edge: the band's two branches lie 9.1 meV apart. The edge is a valley away from the k-points at which time reversal makes them meet, so it has no linear coefficient.", "Spins at the conduction edge: the band's two branches lie within 1 meV of each other. Near Γ they have no splitting that is linear in k, or one with a coefficient under 0.05 eV Å."]}, "run_times": {"this_property": ["r²SCAN+SOC single point with band energies (9 atoms, 81 k-points, with a search for the band edges over many further k-points): 14 s on 16 vCPUs (AMD EPYC)."]}}